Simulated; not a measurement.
{"formula": "SrAgPb2Cl8", "space_group": "P2/m", "property": "optical response and colour of a metal", "method": {"name": "r²SCAN+rVV10", "program": "dft", "known_error": "In our tests on 21 metals, its reflectance near 633 nm missed the measured one by 4 percentage points in the median, but by 19 to 28 in copper, TiN and AuAl₂, and in an earlier test by 38 in VN."}, "notes": ["The spectrum is that of independent particles, without local fields or spin–orbit coupling. The free electrons' damping isn't calculated, but taken as 0.1 eV. The transitions between bands are smeared by 0.1 eV, and their lifetimes, which would smooth peaks and dips, are left out.", "A reflectance is a flat surface's at normal incidence, and the colour is that of its mirror reflection in daylight. They and ε are means over polarisations. The film is free-standing and has that mean ε, and the sunlight is AM1.5G. The sphere is far smaller than the wavelength, and a value for a range is a mean over photon energy. The dip is the lowest clear local minimum from 390 to 750 nm, and its place is only rough.", "The lowest plasmon is taken as the first energy at which ε₁ rises through zero with an ε₂ under 2, or under 5 if that zero is sharp. The strongest peak of energy loss can lie far higher."], "caution": "Some of these results are doubtful; see the notes after them.", "values": {"unscreened_plasma_energy_of_free_electrons_eV": 1.51, "least_unscreened_plasma_energy_over_polarisations_eV": 0.16, "polarisation_of_plasmon_and_onset": "in the direction in which the crystal conducts best", "lowest_plasmon_eV": 1.25, "interband_onset_eV": 1.65, "width_of_clear_window_above_plasmon_eV": 0.41, "reflectance_percent": {"450 nm": 10, "550 nm": 12, "633 nm": 11, "650 nm": 11}, "permittivity_at_633_nm": {"ε1": 3.4, "ε2": 0.91}, "dip_in_reflectance": {"wavelength_nm": 480, "reflectance_percent": 9}, "interband_ε2": {"0.5 eV": 1.7, "0.75 eV": 1.1, "1 eV": 0.57, "1.25 eV": 0.22, "1.5 eV": 0.45, "2 eV": 0.84, "3 eV": 0.91, "5 eV": 2.1}, "colour_CIELAB": {"L*": 40, "a*": -4, "b*": 5, "C*": 6}, "sunlight_absorbed_by_an_opaque_piece_percent": 84, "daylight_through_a_10_nm_film_percent": 89, "width_of_hyperbolic_range_eV": 0.9, "absorption_of_a_small_sphere_in_water_um2_per_um3": {"400 to 700 nm": 4.5, "700 to 1350 nm": 6.5}, "mean_interband_ε2_from_800_to_2500_nm": 0.74}, "structure": {"cell": {"a": 6.39, "b": 8.421, "c": 6.6, "beta": 92.58}, "sites": [["Ag", "1a", 0, 0, 0], ["Sr", "1b", 0, 0.5, 0], ["Pb", "2l", 0.5, 0.2394, 0.5], ["Cl", "2m", 0.2539, 0, 0.6516], ["Cl", "2n", 0.2512, 0.5, 0.6533], ["Cl", "4o", 0.234, 0.2204, 0.1442]], "relaxed_in": "r²SCAN+rVV10", "starting_structure": "a calculated one from the Alexandria database"}, "ground_state": {"method": "r²SCAN+rVV10", "program": "dft", "energy_above_hull_meV_per_atom": 87, "magnetic_order": "none"}, "notes_on_the_results": {"notes": ["The free electrons' plasma energy is 1.51 eV (2.6 at 45° from c, 0.2 at 43° from a and 0.2 along b). The plasmon is given for light polarised in the direction in which the crystal conducts best. With the transitions between bands, the lowest plasmon lies at 1.25 eV, where that polarisation's ε₁ rises through zero and ε₂, with the free electrons' part, is 0.37.", "Up to 8 eV, the mean ε₂ of the transitions between bands has 5 peaks, of which the lowest in energy and the most prominent are 1.8 at 0.6 eV, 1.2 at 2.2 eV, 0.91 at 3.0 eV and 5.3 at 5.8 eV. For light polarised in the direction in which the crystal conducts best, the ε₂ of the transitions between bands first reaches 1 at 1.65 eV. It stays under 1 from the plasmon up to 1.65 eV, which is a clear window of 0.41 eV.", "Between 0.5 and 5 eV, a small sphere of it in water absorbs with its most prominent peak at 0.96 eV, where its cross-section for each volume is 34 μm² per μm³ and ε is −3.4 + 1.0i for the polarisation that absorbs most. The sphere's plasmon needs ε₁ near −3.5 and a small ε₂.", "From 0.3 eV, the lowest energy that is looked at, to 1.20 eV the crystal is hyperbolic: ε₁ is negative for one polarisation and positive for another, and in both larger in size than ε₂. The loss matters least at 0.57 eV, where ε is −16 + 3.8i at 45° from c and 4.0 + 0.15i at 43° from a. Its upper end is set by the negative ε₁, and just beyond it ε is −0.36 + 0.40i at 43° from c.", "Its free electrons move almost only along one direction. Such a metal often opens a gap by a Peierls distortion, which needs a larger cell or less symmetry than the relaxation allows.", "The remaining notes are on the crystal's structure and ground state.", "The ground state's Fermi level lies about 0.3 eV below a gap of about 3.5 eV, with 1 hole between them for every 12 atoms.", "In our runs, under 1% of the halogen-rich crystals that began from a measured structure were metals without moments. So the real crystal may distort, split its valences or take moments, and have a gap, though HSE06 seldom opened one in such a metal's own structure."]}, "run_times": {"this_property": ["r²SCAN+rVV10 single point with independent-particle optics (12 atoms, 180 k-points, 158 bands, k·p interpolation between the k-points): 95 s on 16 vCPUs (Intel Xeon)."]}}